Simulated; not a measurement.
{"formula": "Sc6Zn5", "space_group": "Immm", "property": "electric field gradients and quadrupole couplings", "method": {"name": "r²SCAN", "program": "dft", "known_error": "In our tests on 74 crystals, 83 quadrupole couplings of various elements lay typically 10% from the measured ones, and within 25% four times in five, though small ones can be far off."}, "notes": ["The gradients are for atoms at rest. Vzz is the tensor's principal value of largest size. A coupling is the size of eQVzz/h, for the isotope's tabulated quadrupole moment Q (Stone, IAEA, INDC(NDS)-0833, 2021). A site's number counts its element's sites in the structure's order."], "caution": "Some of these results are doubtful; see the notes after them.", "values": {"sites": {"Sc1": {"Vzz_1e21_V_per_m2": 1.41, "asymmetry": 0.77, "Vzz_axis": "along a", "isotope": "45Sc", "quadrupole_coupling_size_MHz": 7.52, "highest_NQR_line_MHz": 1.51}, "Sc2": {"Vzz_1e21_V_per_m2": 1.5, "asymmetry": 0.73, "Vzz_axis": "towards a neighbouring Zn", "isotope": "45Sc", "quadrupole_coupling_size_MHz": 7.97, "highest_NQR_line_MHz": 1.61}, "Zn1": {"Vzz_1e21_V_per_m2": -6.5, "asymmetry": 0.14, "isotope": "67Zn", "quadrupole_coupling_size_MHz": 19.2, "highest_NQR_line_MHz": 5.73}, "Zn2": {"Vzz_1e21_V_per_m2": -0.65, "asymmetry": 0.48, "isotope": "67Zn", "quadrupole_coupling_size_MHz": 1.9, "highest_NQR_line_MHz": 0.548}, "Zn3": {"Vzz_1e21_V_per_m2": 1.47, "asymmetry": 0.94, "isotope": "67Zn", "quadrupole_coupling_size_MHz": 4.33, "highest_NQR_line_MHz": 1.16}}}, "structure": {"cell": {"a": 4.608, "b": 6.761, "c": 13.848}, "sites": [["Sc", "4g", 0, 0.2593, 0], ["Sc", "8l", 0, 0.2426, 0.3396], ["Zn", "2b", 0, 0.5, 0.5], ["Zn", "4i", 0, 0, 0.1698], ["Zn", "4j", 0.5, 0, 0.3245]], "relaxed_in": "r²SCAN", "starting_structure": "a calculated one from the Alexandria database"}, "ground_state": {"method": "r²SCAN", "program": "dft", "energy_above_hull_meV_per_atom": 92, "magnetic_order": "none"}, "notes_on_the_results": {"notes": ["At Zn1, Zn2 and Zn3, a coarser mesh of k-points may change the gradient by up to a quarter, or by 0.04 × 10²¹ V/m² where it is small.", "Where the asymmetry is near 1, Vzz's sign and axis say little."]}, "run_times": {"this_property": ["r²SCAN single point with electric field gradients (11 atoms, 960 k-points): 17 s on 16 vCPUs (AMD EPYC).", "r²SCAN single point with electric field gradients (11 atoms, 432 k-points): 31 s on 4 vCPUs (AMD EPYC).", "Together these used 6.6 vCPU-minutes."]}}